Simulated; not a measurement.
{"formula": "La3Mg4Si4", "space_group": "Immm", "property": "Bader charges", "method": {"name": "r²SCAN, with Bader's analysis of the density", "program": "our DFT code", "known_error": "In our tests on over 100 crystals, our DFT code's and VASP's mean charges of an element differed by 0.01 e in the median, and by about 0.3 e at most, in perchlorates, where our DFT code's match a calculation with all the electrons."}, "notes": ["Sites are numbered by element in the order of the structure's list, and are given only where an element's atoms differ by 0.05 e or more.", "A Bader charge is not an oxidation state: in a salt it's usually smaller, and in an alloy it also counts how the atoms share the space.", "Our own script averages the atoms' charges, and gives any maximum of the density on a bond between two like atoms of a non-metal or metalloid to those atoms.", "Electrons between the atoms, as in an electride, count as an atom's unless the density has a maximum there."], "values": {"mean_charges_e": {"La": 1.29, "Mg": 1.35, "Si": -2.32}, "charges_of_unlike_sites_e": {"Mg1": 1.52, "Mg2": 1.18, "Si1": -1.86, "Si2": -2.78}, "mean_basin_volumes_Å3": {"La": 25.9, "Mg": 8.3, "Si": 37.0}}, "structure": {"cell": {"a": 4.377, "b": 4.457, "c": 26.579}, "sites": [["La", "2a", 0, 0, 0], ["La", "4j", 0.5, 0, 0.3586], ["Mg", "4i", 0, 0, 0.2502], ["Mg", "4j", 0.5, 0, 0.0929], ["Si", "4i", 0, 0, 0.4557], ["Si", "4j", 0.5, 0, 0.1895]], "relaxed_in": "r²SCAN", "starting_structure": "a calculated one from the Open Quantum Materials Database"}, "ground_state": {"method": "r²SCAN", "program": "our DFT code", "energy_above_hull_meV_per_atom": 41, "magnetic_order": "none"}, "run_times": {"this_property": ["Our DFT code, r²SCAN single point with Bader charges (11 atoms, 400 k-points): 11 s on 16 vCPUs (AMD EPYC)."]}}